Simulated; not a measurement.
{"formula": "Sr2AsH", "space_group": "P2_1/c", "property": "relaxed structure and formation energy", "method": {"name": "r²SCAN+rVV10", "program": "dft"}, "notes": ["A learned potential took the relaxation's first steps, and DFT finished it. No distortion of lower symmetry was looked for, except any that an order of spins or orbitals brings, so the crystal may be unstable against one.", "The hull is built from a list of measured and predicted phases of these elements, in the same method. Most of those were relaxed by a learned potential and then loosely by DFT, which in a few left the potential's cell as it was.", "The formation energy leaves out zero-point energy, which matters with so much hydrogen.", "A label such as Sr1 counts that element's sites, in the structure's order.", "The formation energy is relative to fcc Sr (ferromagnetic in r²SCAN+rVV10, unlike the real metal; the moments lower that metal by about 8 meV per Sr atom), grey As and H₂ molecules.", "Our list of phases has no other structure of this formula, so none was compared.", "The gap in r²SCAN+rVV10 is typically 20 to 30% too narrow, by our tests."], "values": {"formation_energy_eV_per_atom": -1.118, "energy_above_hull_meV_per_atom": 16, "cohesive_energy_eV_per_atom": 3.44, "band_gap_eV": 1.8, "gap_is_direct": false, "least_direct_gap_eV": 1.99, "density_g_per_cm3": 4.05, "volume_Å3_per_atom": 25.72, "magnetic_order": "none", "dimensions_of_bonding": 3, "is_polar": false, "nearest_neighbours_Å": {"Sr–H": 2.5, "Sr–As": 3.12}, "neighbours": {"Sr1": "3 H (1 at 2.50, 1 at 2.59 and 1 at 2.90 Å) and 3 As (1 at 3.15, 1 at 3.17 and 1 at 3.18 Å) [SrH₃As₃ octahedron, uneven bonds, angles 73 to 120°]", "Sr2": "2 H at 2.58 and 2.99 Å and 4 As (2 at 3.12, 1 at 3.18 and 1 at 3.19 Å) [SrH₂As₄ octahedron, uneven bonds, angles 68 to 104°]", "As": "7 Sr at 3.12 to 3.19 Å", "H": "5 Sr (3 at 2.50 to 2.59 and 2 at 2.90 to 2.99 Å)"}, "shortest_distances_of_other_pairs_Å": {"Sr–Sr": 3.59}, "lowest_mixture_of_other_formulas": [{"formula": "Sr5As3H", "space_group": "P6_3/mcm", "share_of_atoms": 0.75, "formation_energy_eV_per_atom": -1.283, "structure_is_from": "the Materials Project"}, {"formula": "SrH2", "space_group": "Pnma", "share_of_atoms": 0.25, "formation_energy_eV_per_atom": -0.687, "structure_is_from": "the Materials Project"}], "energy_above_that_mixture_meV_per_atom": 16}, "structure": {"cell": {"a": 7.348, "b": 8.028, "c": 7.164, "beta": 103.19}, "sites": [["Sr", "4e", 0.0716, 0.1221, 0.263], ["Sr", "4e", 0.4145, 0.7401, 0.4844], ["As", "4e", 0.2988, 0.061, 0.69], ["H", "4e", 0.1379, 0.6545, 0.6307]], "relaxed_in": "r²SCAN+rVV10", "before_relaxation": {"source": "a calculated one from the Alexandria database", "space_group": "P2_1/c", "cell": {"a": 7.38, "b": 8.067, "c": 7.243, "beta": 102.8}, "sites": [["Sr", "4e", 0.0728, 0.1213, 0.2658], ["Sr", "4e", 0.4139, 0.7394, 0.4857], ["As", "4e", 0.2992, 0.0614, 0.6905], ["H", "4e", 0.1395, 0.6553, 0.6353]]}}, "notes_on_the_results": {"notes": ["Through its 3 As and 3 H, Sr1 shares a face with 1 Sr, edges with 9 Sr, and corners with 9 Sr (Sr–H/As–Sr 95 to 163°). Through its 4 As and 2 H, Sr2 shares faces with 3 Sr, edges with 5 Sr, and corners with 13 Sr (Sr–H/As–Sr 95 to 163°).", "The relaxed crystal is itself among the listed phases, one from Alexandria.", "No moments survive from a start with parallel spins.", "The band gap is indirect, from the zone-boundary point k = (0.5, 0, 0) to a point near k = (0, 0.25, 0). The least direct gap lies at the zone-boundary point k = (0.5, 0, 0). Here k is in the reciprocal axes of the conventional cell."], "on_the_method": {"known_error": "On compounds with a large volume per atom in our tests, it missed measured formation enthalpies by 0.06 eV per atom and volumes by 1.7% on average. Its competing phases and elements may have used any of our builds. Put on one zero, their energies agreed within 0.13 meV per atom in nine of ten, but about one magnetic run in fifty ended in another state."}}, "run_times": {"relaxation_and_ground_state": ["The learned potential PET-MAD, first guess at the structure, which DFT may not use (16 atoms): 12 s on 4 vCPUs (Intel Xeon).", "r²SCAN+rVV10 single point (16 atoms, 24 k-points, spin-polarised): 16 s on 4 vCPUs (AMD EPYC).", "r²SCAN+rVV10 single point (16 atoms, 90 k-points): 7 s on 16 vCPUs (AMD EPYC).", "r²SCAN+rVV10 relaxation (16 atoms, 24 k-points, 4 steps): 6 s on 16 vCPUs (AMD EPYC).", "r²SCAN+rVV10 single point with band energies, 3 runs (16 atoms, 24 k-points): from 5 s (bands at 42 k-points) to 14 s (bands at 82 k-points) on 16 vCPUs (AMD EPYC), summing to 28 s.", "r²SCAN+rVV10 single point with band energies (16 atoms, 24 k-points, bands at 11 k-points): 10 s on 4 vCPUs (AMD EPYC).", "Together these used 13 vCPU-minutes."]}}